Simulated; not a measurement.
{"formula": "V5CrFe2", "space_group": "I4/mmm", "property": "relaxed structure and formation energy", "method": {"name": "r²SCAN", "program": "dft", "known_error": "On magnetic metals in our tests, it missed measured formation enthalpies by 0.08 eV per atom and volumes by 2% on average. Its competing phases and elements may have used any of our builds. Put on one zero, their energies agreed within 0.13 meV per atom in nine of ten, but about one magnetic run in fifty ended in another state."}, "notes": ["A learned potential took the relaxation's first steps, and DFT finished it. No distortion of lower symmetry was looked for, except any that an order of spins or orbitals brings, so the crystal may be unstable against one.", "The hull is built from a list of measured and predicted phases of these elements, in the same method. Most of those were relaxed by a learned potential and then loosely by DFT, which in a few left the potential's cell as it was.", "In our tests the cohesive energies of 22 transition metals missed by 0.4 eV per atom on average, and a compound carries its elements' errors in proportion.", "The states at the Fermi level are averaged over about 0.1 eV.", "A label such as V1 counts that element's sites, in the structure's order.", "The formation energy is relative to bcc V, antiferromagnetic bcc Cr and ferromagnetic bcc Fe.", "Our list of phases has no other structure of this formula, so none was compared.", "r²SCAN puts the magnetic metals Cr, Fe and Co too low in energy beside many of their compounds, so one that has been made can seem unstable, most of all where that element is among its competing phases. In our tests, the formation energies of CoSb, Co₂P, Zr₂Co, HfCo₂, FeGe, FeSi and Cr₃Si lay about 0.1 to 0.2 eV per atom above measured ones, but those of Pt's alloys with Cr or Fe (CrPt₃, FePt, FePt₃ and Fe₃Pt) lay about as far below.", "r²SCAN can give a metal moments that are too large, or that the real one lacks, and can choose the wrong order."], "values": {"formation_energy_eV_per_atom": -0.078, "energy_above_hull_meV_per_atom": 0, "cohesive_energy_eV_per_atom": 4.6, "band_gap_eV": 0.0, "states_at_fermi_level_per_eV_per_atom": 0.51, "unenhanced_sommerfeld_coefficient_mJ_per_K2_per_mol_of_atoms": 1.19, "density_g_per_cm3": 6.83, "volume_Å3_per_atom": 12.72, "magnetic_order": "ferrimagnetic", "kind_of_order_is_decided_in_this_method": true, "net_moment_μB_per_formula_unit": 1.3, "dimensions_of_bonding": 3, "is_polar": false, "nearest_neighbours_Å": {"V–Fe": 2.54, "V–Cr": 2.55, "V–V": 2.55}, "neighbours": {"V1": "8 V at 2.55 Å, 2 Fe at 2.92 Å and 4 Cr at 2.95 Å", "V2": "4 Fe (2 at 2.54 and 2 at 2.55 Å), 8 V (2 at 2.55 and 6 at 2.90 to 2.95 Å) and 2 Cr at 2.55 Å", "Cr": "12 V (8 at 2.55 and 4 at 2.95 Å) and 2 Fe at 2.91 Å", "Fe": "9 V (4 at 2.54, 4 at 2.55 and 1 at 2.92 Å), 1 Cr at 2.91 Å and 4 Fe at 2.95 Å"}, "lowest_mixture_of_other_formulas": [{"formula": "V3Fe", "space_group": "P4/mmm", "share_of_atoms": 0.8, "formation_energy_eV_per_atom": -0.085, "structure_is_by_analogy": true}, {"formula": "Cr", "share_of_atoms": 0.125}, {"formula": "VFe2", "space_group": "I4/mmm", "share_of_atoms": 0.075, "formation_energy_eV_per_atom": -0.127, "structure_is_by_analogy": true}], "energy_above_that_mixture_meV_per_atom": 0}, "structure": {"cell": {"a": 4.176, "c": 11.67}, "sites": [["V", "2a", 0, 0, 0], ["V", "8g", 0, 0.5, 0.1256], ["Cr", "2b", 0, 0, 0.5], ["Fe", "4e", 0, 0, 0.2506]], "relaxed_in": "r²SCAN", "before_relaxation": {"source": "a calculated one from the Alexandria database", "space_group": "I4/mmm", "cell": {"a": 4.101, "c": 11.628}, "sites": [["V", "2a", 0, 0, 0], ["V", "8g", 0, 0.5, 0.1252], ["Cr", "2b", 0, 0, 0.5], ["Fe", "4e", 0, 0, 0.2503]]}}, "run_times": {"relaxation_and_ground_state": ["The learned potential PET-OMat, first guess at the structure, which DFT may not use (8 atoms): 9 s on 4 vCPUs (AMD EPYC).", "r²SCAN single point, 2 runs (8 atoms, spin-polarised): 23 s (100 k-points) and 37 s (256 k-points, light settings) on 4 vCPUs (AMD EPYC).", "r²SCAN relaxation, 4 runs (spin-polarised): from 13 s (8 atoms, 400 k-points, 7 steps) to 33 s (16 atoms, 432 k-points, 4 steps) on 16 vCPUs (AMD EPYC), summing to 98 s.", "r²SCAN single point, 50 runs: from 7 s (8 atoms, 288 k-points, light settings) to 49 s (16 atoms, 144 k-points, spin-polarised, light settings) on 4 vCPUs (AMD EPYC), summing to 18 min.", "r²SCAN single point, 9 runs (16 atoms, spin-polarised): from 11 s (144 k-points, light settings) to 22 s (432 k-points) on 16 vCPUs (AMD EPYC), summing to 2.1 min.", "r²SCAN single point with band energies (8 atoms, 864 k-points, bands at 187 k-points, spin-polarised): 16 s on 16 vCPUs (AMD EPYC).", "Together these used 2.4 vCPU-hours."]}}